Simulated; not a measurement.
{"reaction": "Hf(OMe)4(NMe3) → Hf(OMe)4 + NMe3", "what": "Loss of NMe3 from tetramethoxo(trimethylamine)hafnium as a neutral molecule, in the gas", "ligands": {"OMe": "methoxo", "NMe3": "trimethylamine"}, "about": "Each species is calculated as one uncharged molecule in vacuum, in its lowest form found, whatever its form in a real solid, liquid or vapour. Molecules are chosen to fill series, and some have never been made.", "series": ["Loss of NMe3 from M(OMe)4(NMe3) as a neutral molecule, in the gas", "Loss of L from Hf(OMe)4L as a neutral molecule, in the gas", "Loss of NMe3 from Hf(NMe3)Z4 as a neutral molecule, in the gas"], "method": {"program": "The DFT code, in Gaussian basis sets, with all electrons and scalar relativity (X2C).", "structures": "Shapes, conformers and spins were searched with the learned potential OrbMol-v2. The lowest few of each spin were then relaxed in PBE0-D3(BJ), which also gave the harmonic vibrations. That used x2c-TZVPPall on C and H, and the energies' basis on other atoms.", "energies": "Single points on those structures, each with a search for lower electronic states, in x2c-TZVPPall (quadruple zeta from K on) with added diffuse functions, and with no counterpoise correction. Open shells are unrestricted, and so is a singlet where that lowers it. Each species has the spin that is lowest in ωB97M-V, which is the main method. ωB97M(2) is a double hybrid.", "CCSD(T)": "On restricted Hartree–Fock orbitals, in x2c-TZVPPall, plus MP2's change on going to x2c-QZVPPall with added diffuse functions. Hf to Hg instead have cc-pwCVTZ-PP and cc-pwCVQZ-PP, with core potentials. The valence is correlated, with any shells just under it, and the rest is frozen. It isn't extrapolated to a complete basis.", "thermal_terms": "An ideal gas at 1 bar, of rigid rotors with PBE0-D3(BJ)'s unscaled harmonic vibrations. The entropy of modes under about 100 cm⁻¹ is damped by Grimme's formula. Only one conformer counts, so entropies and free energies of floppy molecules are rough. All the methods share these terms, and the spin–orbit shift.", "charges_and_bond_orders": "Intrinsic charges and spin populations come from the DFT code's own form of intrinsic atomic orbitals, and bond orders are Wiberg–Mayer indices in similar orbitals.", "spin_orbit_coupling": "Its shift is that of self-consistent two-component PBE0, in a triple-zeta basis with spin–orbit core potentials on heavy atoms. A light degenerate radical has its first-order lowering instead, and a free F, Cl or Br atom has its hydride's shift plus that lowering (an atom's from the DFT code's built-in PBE atom)."}, "check_against_measurements": "This reaction counts as unchecked, as the check had too few cases like it. On 25 measured binding enthalpies of neutral ligands (mostly CO on transition metals, and amines and ethers on group 13), ωB97M-V is off by a mean of 13 kJ/mol (12%), and misses the marks that were set beforehand.", "check_of_the_search": "Of 139 random reactions that were searched again, with 2.5 times the effort and other random starts, 0 of 263 species and 2 of 32 saddles came out over 4 kJ/mol lower. The largest fall in a barrier was 41 kJ/mol (13%). The reaction enthalpies moved by a mean of 0.1 kJ/mol (0.04%). That leaves out 1 whose repeat hadn't ended.", "products_less_reactants": {"enthalpy_at_298_K_kJ_per_mol": {"ωB97M-V": 78.2, "PBE0-D3(BJ)": 67.7, "r²SCAN-D4": 72.8, "ωB97M(2)": 80.2, "CCSD(T)": 78.9}, "agreement": "The 5 values agree on its sign. They span 13 kJ/mol, or 16% of ωB97M-V's.", "its_parts_kJ_per_mol": {"ωB97M-V electronic energy": 84.9, "spin–orbit shift": 0.1, "PBE0-D3(BJ) zero-point energy": -7.5, "heating to 298 K": 0.7}, "PBE0-D3(BJ)_entropy_at_298_K_J_per_mol_K": 168, "ωB97M-V_Gibbs_energy_at_1_bar_kJ_per_mol": {"298 K": 28, "500 K": -6, "700 K": -39}, "D3(BJ)_dispersion's_part_of_PBE0's_value_kJ_per_mol": 27.1}, "the_broken_bond_in_PBE0-D3(BJ)": {"ligand": "NMe3", "distances_Å": {"Hf–N": 2.464}, "bond_order": 0.26, "relaxed_force_constant_N_per_m": 73, "ligand's_intrinsic_charge_e": 0.15, "ligand's_Bader_charge_e": 0.06, "electronic_energy_to_part_the_unrelaxed_fragments_kJ_per_mol": 123, "their_relaxation_afterwards_kJ_per_mol": {"the rest": -45, "the ligand": -3}}, "ceilings_on_the_rate": {"method": "A rough ceiling, as no path was searched: the equilibrium constant, times the rate at which the two products would rejoin if every collision of hard spheres 5 Å across did so, and at most kT/h. A barrier to rejoining, a change of spin or the need to line up makes the real rate lower, perhaps by powers of ten. It's the forward rate alone, in the high-pressure limit, so a small molecule at a reactor's pressure can be far slower, and a surface far faster. The rates aren't checked against measurements, and an error of 10 kJ/mol changes one 8-fold at 300 °C. The methods share their entropies, whose error can be tenfold too, and isn't in the spread.", "200 °C": {"log10_of_the_rate_per_s": {"ωB97M-V": 9.9, "PBE0-D3(BJ)": 11.1, "r²SCAN-D4": 10.5, "ωB97M(2)": 9.7, "CCSD(T)": 9.8}, "spread_across_methods_in_powers_of_ten": 1.4, "in_ωB97M-V": {"set_by": "the products' parting", "ΔH_kJ_per_mol": 76, "log10_of_the_prefactor_of_exp(−ΔH/RT)_per_s": 18.2}}, "300 °C": {"log10_of_the_rate_per_s": {"ωB97M-V": 11.3, "PBE0-D3(BJ)": 12.3, "r²SCAN-D4": 11.8, "ωB97M(2)": 11.1, "CCSD(T)": 11.3}, "spread_across_methods_in_powers_of_ten": 1.1, "in_ωB97M-V": {"set_by": "the products' parting", "ΔH_kJ_per_mol": 74, "log10_of_the_prefactor_of_exp(−ΔH/RT)_per_s": 18.1}}, "400 °C": {"log10_of_the_rate_per_s": {"ωB97M-V": 12.3, "PBE0-D3(BJ)": 13.1, "r²SCAN-D4": 12.7, "ωB97M(2)": 12.2, "CCSD(T)": 12.3}, "spread_across_methods_in_powers_of_ten": 1.0, "in_ωB97M-V": {"set_by": "the products' parting", "ΔH_kJ_per_mol": 72, "log10_of_the_prefactor_of_exp(−ΔH/RT)_per_s": 17.9}}}, "species": [{"species": "Hf(OMe)4(NMe3)", "name": "tetramethoxo(trimethylamine)hafnium", "formula": "C7H21HfNO4", "spin": "singlet", "starts_relaxed": {"by the learned potential": 56, "by DFT, until clearly higher": 2}, "in_PBE0-D3(BJ)": {"bonds_to_the_centre": [{"ligand": "OMe", "count": 3, "distances_Å": {"Hf–O": 1.962}, "bond_order": 0.85, "relaxed_force_constant_N_per_m": 260, "ligand's_intrinsic_charge_e": -0.45}, {"ligand": "OMe", "count": 1, "distances_Å": {"Hf–O": 1.921}, "bond_order": 1.0, "relaxed_force_constant_N_per_m": 383, "ligand's_intrinsic_charge_e": -0.36}, {"ligand": "NMe3", "count": 1, "distances_Å": {"Hf–N": 2.464}, "bond_order": 0.26, "relaxed_force_constant_N_per_m": 73, "ligand's_intrinsic_charge_e": 0.15}], "angles_degrees": {"N–Hf–O": [81, 180], "O–Hf–O": [99, 118]}, "centre's_charge_e": {"intrinsic": 1.57, "Bader": 2.69}, "dipole_moment_D": 1.25, "highest_filled_level_eV": -7.15, "orbital_gap_eV": 6.89, "zero_point_energy_kJ_per_mol": 756.6, "entropy_at_298_K_J_per_mol_K": 650, "strongest_harmonic_infrared_bands_[cm⁻¹,km/mol]": [[1174, 489], [1193, 607], [1253, 473], [2984, 390], [3045, 303]], "atoms_Å": "Hf 0.000 0.000 0.000; C 2.464 -0.433 1.974; O 1.152 -0.447 1.524; H 2.560 0.173 2.883; H 3.148 -0.020 1.223; H 2.806 -1.447 2.216; C -0.510 -2.136 -2.312; O -0.671 -1.478 -1.102; H 0.291 -1.691 -2.915; H -0.261 -3.192 -2.153; H -1.433 -2.099 -2.903; C 2.311 1.143 -2.065; O 1.348 0.667 -1.196; H 1.912 1.237 -3.082; H 3.174 0.468 -2.104; H 2.670 2.130 -1.753; C -1.233 2.924 -0.311; O -1.106 1.615 0.132; H -0.427 3.200 -1.003; H -2.186 3.069 -0.835; H -1.207 3.626 0.531; C -3.033 -0.778 0.884; N -1.727 -0.855 1.537; C -1.735 -0.043 2.753; C -1.425 -2.245 1.874; H -3.822 -1.155 1.548; H -3.243 0.259 0.626; H -3.012 -1.375 -0.027; H -0.755 -0.097 3.225; H -1.947 0.992 2.490; H -2.498 -0.404 3.456; H -0.445 -2.293 2.347; H -1.407 -2.838 0.961; H -2.180 -2.653 2.559"}}, {"species": "Hf(OMe)4", "name": "tetramethoxohafnium", "formula": "C4H12HfO4", "spin": "singlet", "starts_relaxed": {"by the learned potential": 32, "by DFT, until clearly higher": 1}, "in_PBE0-D3(BJ)": {"bonds_to_the_centre": [{"ligand": "OMe", "count": 4, "distances_Å": {"Hf–O": 1.915}, "bond_order": 0.96, "relaxed_force_constant_N_per_m": 408, "ligand's_intrinsic_charge_e": -0.39}], "angles_degrees": {"O–Hf–O": [109, 110]}, "centre's_charge_e": {"intrinsic": 1.58, "Bader": 2.69}, "dipole_moment_D": 0.06, "highest_filled_level_eV": -7.51, "orbital_gap_eV": 7.24, "zero_point_energy_kJ_per_mol": 433.2, "entropy_at_298_K_J_per_mol_K": 530, "strongest_harmonic_infrared_bands_[cm⁻¹,km/mol]": [[210, 117], [489, 280], [1229, 2054], [3002, 508], [3067, 325]], "atoms_Å": "Hf 0.000 0.000 0.000; C -1.729 -0.359 2.786; O -1.004 -0.218 1.616; H -2.666 -0.895 2.602; H -1.158 -0.920 3.533; H -1.976 0.620 3.212; C -1.537 -1.519 -2.493; O -0.899 -0.893 -1.437; H -1.780 -0.801 -3.283; H -0.901 -2.298 -2.926; H -2.470 -1.989 -2.163; C 3.018 -1.276 0.395; O 1.749 -0.748 0.228; H 3.200 -2.086 -0.318; H 3.142 -1.680 1.406; H 3.783 -0.508 0.240; C 0.259 3.214 -0.699; O 0.148 1.866 -0.403; H 1.310 3.503 -0.807; H -0.257 3.451 -1.635; H -0.182 3.825 0.096"}}, {"species": "NMe3", "name": "trimethylamine", "formula": "C3H9N", "smiles": "CN(C)C", "spin": "singlet"}], "run_times": ["search over shapes, conformers and spins, with the learned potential OrbMol-v2, 3 runs (13 to 34 atoms): 18 to 576 s each on 4 vCPUs (AMD EPYC).", "PBE0-D3(BJ) relaxations and vibrations, in the DFT code (34 atoms): 1,006 s on 16 vCPUs (Intel Xeon).", "single points in four functionals, with PBE0's charges and bond orders, in the DFT code (34 atoms): 180 s on 16 vCPUs (AMD EPYC).", "PBE0-D3(BJ) relaxations and vibrations, in the DFT code (21 atoms): 184 s on 8 vCPUs (AMD EPYC).", "single points in four functionals, with PBE0's charges and bond orders, in the DFT code (21 atoms): 114 s on 8 vCPUs (AMD EPYC).", "PBE0-D3(BJ) relaxations and vibrations, in the DFT code (13 atoms): 19 s on 4 vCPUs (AMD EPYC).", "single points in four functionals, with PBE0's charges and bond orders, in the DFT code (13 atoms): 40 s on 4 vCPUs (AMD EPYC).", "PBE0 single points without and with spin–orbit coupling, in the DFT code (34 atoms): 33 s on 16 vCPUs (AMD EPYC).", "CCSD(T) in a triple-zeta basis, and MP2 in a quadruple-zeta one, in the DFT code (34 atoms): 78 s on one H200.", "PBE0 single points without and with spin–orbit coupling, in the DFT code (21 atoms): 9 s on 8 vCPUs (AMD EPYC).", "CCSD(T) in a triple-zeta basis, and MP2 in a quadruple-zeta one, in the DFT code (21 atoms): 528 s on 32 vCPUs (AMD EPYC).", "PBE0 single points without and with spin–orbit coupling, in the DFT code (13 atoms): 5 s on 4 vCPUs (AMD EPYC).", "CCSD(T) in a triple-zeta basis, and MP2 in a quadruple-zeta one, in the DFT code (13 atoms): 22 s on 8 vCPUs (AMD EPYC).", "PBE0-D3(BJ) single points of the two unrelaxed fragments, in the DFT code (21 atoms): 36 s on 8 vCPUs (AMD EPYC)."]}